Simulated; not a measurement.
{"formula": "Ba3Cu2O6", "space_group": "I4/mmm", "property": "orbital make-up of the electronic states", "method": {"name": "r²SCAN, with Löwdin's projections of the states", "program": "our DFT code", "known_error": "In our tests on 61 crystals, our DFT code and VASP agreed within 0.05 eV on a centre and 1 point on a share nine times in ten, but another choice of orbitals often changes a share by 10 to 60% of itself, and typically moves a centre by 0.1 eV, or by 0.3 for an early metal's d and 0.7 for a metal's p."}, "notes": ["Our DFT code projects the states on free atoms' orbitals, made orthogonal by Löwdin's method, and our own script averages over energy, so counts and shares are approximate.", "A shell's centre is the mean energy of the middle 80% of its filled states, over all its element's atoms, and its marks are the means around their 10% and 90% points. Its count includes its share of the bonds, so a formally empty shell has one too.", "What a shell has below the lowest energy that is counted, as in the 2s bands of N, O and F, is left out, so its count can be short.", "Energies are from the Fermi level, and states are counted down to −12 eV, or −17 for Ba 5p. A shell may have gaps between its marks, so its centre is a mean and needn't be a level. Weight in a distant band can pull a mark far out, and the centre too.", "Densities of states are of both spins, and are converged to about 5%, except beside narrow peaks and in dips. Those at the Fermi level are averaged over about 0.1 eV, so beside a steep edge they take in its tail.", "The rest of the states lies in shells that aren't named, such as most elements' outer s, or in no orbital, as between the atoms. Most metals' empty p shells aren't projected on, so their neighbours' counts and shares take in part of that weight.", "The empty d shell of Ba is projected on for the shares, and not for the counts.", "The d shell of Ba is wide enough to take in part of the neighbours' states, so its weight at the Fermi level can be too high.", "These states are calculated without spin–orbit coupling, which would split Ba 5p.", "The remaining notes are on the crystal's structure and ground state.", "Without a U, r²SCAN can turn an insulating oxide or halide with moments into a metal.", "r²SCAN can give a metal moments that are too large, or that the real one lacks, and can choose the wrong order."], "structure": {"cell": {"a": 3.965, "c": 21.321}, "sites": [["Ba", "2a", 0, 0, 0], ["Ba", "4e", 0, 0, 0.1801], ["Cu", "4e", 0, 0, 0.3982], ["O", "4e", 0, 0, 0.3072], ["O", "8g", 0, 0.5, 0.0887]], "relaxed_in": "r²SCAN", "starting_structure": "a calculated one from the Alexandria database"}, "values": {"filled_shells": {"Ba 5p": {"electrons_per_atom": 5.9, "centre_eV": -10.8, "lower_mark_eV": -11.3, "upper_mark_eV": -9.5}, "Cu 3d": {"electrons_per_atom": 9.1, "centre_eV": -3.48, "lower_mark_eV": -5.0, "upper_mark_eV": -1.3}, "O 2p": {"electrons_per_atom": 5.2, "centre_eV": -2.16, "lower_mark_eV": -4.9, "upper_mark_eV": -0.8}}, "states_at_the_fermi_level_per_eV_per_atom": 0.17, "mean_states_per_eV_per_atom_in_ranges_from_the_fermi_level": {"−1.5 to 0 eV": 1.02, "−0.3 to 0 eV": 0.16, "0 to 0.3 eV": 0.19, "0 to 1.5 eV": 0.22}, "shares_at_the_fermi_level_percent": {"O 2p": 58, "Cu 3d": 32, "Ba 5d": 3, "the rest": 7}, "states_at_the_fermi_level_per_eV_per_atom_of_its_element": {"Ba 5d": 0.018, "Cu 3d": 0.31, "O 2p": 0.18}}, "ground_state": {"method": "r²SCAN", "program": "our DFT code", "energy_above_hull_meV_per_atom": 89, "magnetic_order": "antiferromagnetic"}, "notes_on_the_results": {"notes": ["Within 1.5 eV of the Fermi level the density of states, per eV and atom and averaged over about 0.1 eV, is highest (2.04) at −1.45 eV. It stays above half of that from −1.78 to −0.68 eV, which reaches beyond those 1.5 eV. Within 1.5 eV of the Fermi level it is lowest (0.091) at the upper end of that range."]}, "run_times": {"this_property": ["Our DFT code, r²SCAN single point with density of states, 2 runs (22 atoms, 7×7×7 k-mesh, 12×12×12 k-mesh for the density of states, spin-polarised): 3.1 to 4.5 min each on 16 vCPUs (AMD EPYC).", "Of these, the runs added for the analysis of the shells (methods run: r²SCAN) used 73 vCPU-minutes.", "Of these, the runs added for the analysis of the Fermi level (methods run: r²SCAN) used 50 vCPU-minutes.", "A calculation may also rest on runs that weren't added for it."]}}